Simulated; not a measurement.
{"material": "amorphous Al₅₀La₃₀Y₁₃Ti₇ oxide", "nominal_atomic_percent": {"Al": 19.72, "La": 11.83, "O": 60.55, "Ti": 2.76, "Y": 5.13}, "how_its_cells_were_made": "The learned potential PET-MAD-S 1.6 cooled 6 melts of about 98 atoms (starting temperature 3400 to 3900 K) at 74 to 86 K/ps, with its pressure corrected to DFT's, to 45% of their starting temperature, and then to 300 K in a few ps. VASP, in r²SCAN+rVV10 without spin, then relaxed each glass's atoms and volume at 0 K. Springs kept the hot anions from pairing. So fast a quench leaves more disorder than a real glass has, and the composition may really crystallise or unmix.", "cell": "Number 3 of 6. One cell's values scatter about the glass's.", "atoms_in_the_cell": {"Al": 19, "La": 12, "O": 58, "Ti": 2, "Y": 5}, "structure": {"method": "A learned potential's quench, last relaxed in r²SCAN+rVV10 by our DFT code.", "cubic_cell_side_angstrom": 11.0, "positions_angstrom": {"Al": [[3.29, 1.9, 8.51], [2.88, 10.84, 10.87], [3.17, 5.79, 1.83], [4.19, 1.41, 1.91], [4.86, 10.4, 8.76], [6.82, 9.33, 7.27], [6.52, 2.19, 3.18], [8.64, 9.05, 5.12], [3.94, 6.09, 4.79], [7.97, 5.69, 10.86], [6.71, 10.38, 2.72], [7.13, 0.01, 10.62], [1.47, 0.53, 3.39], [8.48, 2.88, 10.62], [0.11, 7.76, 7.73], [8.83, 9.13, 8.72], [6.77, 4.31, 4.97], [3.12, 8.1, 9.09], [10.18, 4.95, 8.9]], "La": [[7.0, 6.74, 2.99], [0.51, 7.13, 10.9], [2.28, 9.85, 6.08], [3.89, 2.03, 5.14], [1.36, 2.94, 0.21], [10.18, 10.76, 0.73], [0.21, 8.04, 3.55], [2.34, 4.92, 8.09], [5.1, 3.78, 10.89], [9.63, 5.29, 5.75], [5.88, 6.16, 7.59], [7.59, 2.16, 7.64]], "O": [[0.57, 5.85, 4.56], [8.21, 1.8, 3.14], [7.61, 10.6, 1.26], [10.53, 8.56, 1.4], [6.2, 2.68, 4.88], [2.91, 8.96, 10.63], [2.14, 3.52, 5.57], [1.73, 2.61, 8.78], [7.11, 1.79, 10.24], [4.67, 6.76, 1.54], [1.94, 7.09, 1.88], [5.65, 5.61, 4.65], [2.84, 1.63, 3.11], [0.53, 8.4, 6.18], [9.89, 9.87, 4.25], [3.77, 10.74, 1.38], [8.77, 7.39, 4.56], [3.09, 5.16, 3.52], [10.47, 8.74, 9.05], [0.72, 4.92, 9.85], [8.03, 4.65, 3.77], [1.02, 0.73, 5.12], [3.06, 4.73, 0.46], [4.42, 3.26, 8.49], [7.22, 9.9, 4.4], [9.45, 1.63, 6.62], [3.77, 5.91, 6.51], [7.19, 8.27, 8.67], [8.55, 10.56, 9.69], [6.07, 8.23, 6.15], [7.92, 4.15, 0.76], [1.65, 7.33, 8.54], [9.86, 2.29, 0.46], [3.68, 0.46, 9.4], [0.02, 4.25, 7.38], [7.37, 4.46, 6.61], [6.14, 10.9, 7.65], [3.87, 7.86, 4.4], [2.91, 1.12, 6.97], [10.62, 3.31, 4.54], [3.86, 9.2, 7.94], [8.55, 9.45, 6.87], [4.27, 6.81, 9.28], [5.65, 8.95, 2.77], [5.6, 0.71, 2.98], [1.24, 0.39, 10.99], [9.53, 5.99, 10.28], [7.5, 7.06, 0.86], [8.91, 3.6, 9.07], [0.65, 4.17, 2.25], [10.99, 1.07, 2.63], [3.58, 2.05, 0.36], [4.36, 10.5, 5.12], [6.54, 5.63, 9.84], [5.75, 9.96, 10.23], [5.35, 2.96, 2.12], [9.95, 6.44, 7.75], [1.89, 9.79, 3.44]], "Ti": [[5.28, 9.1, 4.7], [1.23, 4.3, 4.02]], "Y": [[0.67, 2.28, 6.78], [9.76, 0.97, 4.52], [9.55, 3.39, 2.42], [3.43, 8.75, 2.13], [5.75, 7.68, 10.71]]}}, "density": {"method": "The volume that VASP's r²SCAN+rVV10 gave after the learned potential's quench.", "known_error": "It was 4% from the measured density (root mean square) in 45 oxide glasses and dense films.", "g_per_cm3": 4.55}, "thermal_conductivity": {"method": "Calculated by the harmonic theory of Allen and Feldman, in r²SCAN+rVV10 without spin, by our plane-wave PAW DFT code. That relaxed the cell's atoms again at its volume, to 0.003 eV/Å, and found its force constants by perturbation theory, at 500 eV and Γ. They were interpolated to 4×4×4 wavevectors, with the long-ranged forces of the Born charges. A mode's diffusivity sums its couplings to the others by the heat flux, and we gave that sum's delta function a Gaussian's standard deviation of 1.2 meV, which is four spacings of the lower half of the modes. The modes have Bose–Einstein statistics, and the structure is frozen at every temperature. Anharmonicity, the long free paths of sound waves, any electrons' heat and a film's interfaces are left out.", "known_error": "It usually reads low, and it failed its check on films. For about 55 bulk oxide glasses at room temperature, it gave a median 0.8 of the measured value, and 0.65 to 1.1 for eight in ten. About a quarter of those were measured as diffusivities, which we multiplied by our own heat capacities. For 19 oxide and nitride films the median was 0.8 too, but that range was 0.5 to 1.6, and it predicted the changes between one laboratory's films no better than assuming none. In–Zn and In–Ga–Zn oxides read 0.45 to 0.75, and no oxide of Hf or Zr could be checked. Other temperatures are nearly unchecked, and the cold values can be much lower still, as Si₃N₄'s was at 100 K.", "at_300_k_w_per_m_k": 0.778, "along_x_y_and_z_at_300_k_w_per_m_k": [0.779, 0.752, 0.803], "by_temperature_w_per_m_k": {"100 K": 0.379, "150 K": 0.531, "200 K": 0.642, "250 K": 0.721, "300 K": 0.778, "400 K": 0.85, "500 K": 0.891, "600 K": 0.916}}, "dielectric_response": {"method": "Perturbation theory in r²SCAN+rVV10 by our DFT code, on a shifted 2×2×2 mesh, with the ions' part from the harmonic modes at Γ. One soft mode can dominate that part in a cell.", "known_error": "These weren't themselves checked against measurements. In 356 oxide cells both constants were a median 2% above those of a method in VASP, whose static constant erred by about 25% against measured oxides. That one was 1.6 to 1.8 times too high for five of nine films with much La or Zr, and only 0.4 to 0.6 of the four highest measured constants, those of Nb₂O₅, SrTa₂O₆, LaLuO₃ and a bismuth borate.", "electronic_dielectric_constant": 3.46, "static_dielectric_constant": 13.8, "mean_born_charges_e": {"Al": 2.67, "La": 4.0, "O": -2.15, "Ti": 3.97, "Y": 3.59}}, "run_times": ["r²SCAN+rVV10 relaxation, perturbation theory with a field and Allen–Feldman sums in our DFT code (96 atoms): 433 s on 16 vCPUs (AMD EPYC)."]}